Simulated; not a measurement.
{"formula": "Sr2Ni3IrGe4", "space_group": "P-4m2", "property": "Bader charges", "method": {"name": "r²SCAN, with Bader's analysis of the density", "program": "our DFT code", "known_error": "In our tests on over 100 crystals, our DFT code's and VASP's mean charges of an element differed by 0.01 e in the median, and by about 0.3 e at most, in perchlorates, where our DFT code's match a calculation with all the electrons."}, "notes": ["Sites are numbered by element in the order of the structure's list, and are given only where an element's atoms differ by 0.05 e or more.", "A Bader charge is not an oxidation state: in a salt it's usually smaller, and in an alloy it also counts how the atoms share the space.", "Our own script averages the atoms' charges, and gives any maximum of the density on a bond between two like atoms of a non-metal or metalloid to those atoms.", "Electrons between the atoms, as in an electride, count as an atom's unless the density has a maximum there.", "The values leave out spin–orbit coupling."], "caution": "The crystal's structure or ground state is in some doubt; see the notes after the results.", "values": {"mean_charges_e": {"Sr": 1.36, "Ni": -0.35, "Ir": -0.99, "Ge": -0.17}, "charges_of_unlike_sites_e": {"Ni1": -0.1, "Ni2": -0.47, "Ge1": -0.21, "Ge2": -0.2, "Ge3": -0.14}, "mean_basin_volumes_Å3": {"Sr": 16.9, "Ni": 15.2, "Ir": 22.7, "Ge": 18.2}}, "structure": {"cell": {"a": 4.146, "c": 10.193}, "sites": [["Sr", "2g", 0, 0.5, 0.2565], ["Ni", "1a", 0, 0, 0], ["Ni", "2g", 0, 0.5, 0.6217], ["Ir", "1b", 0.5, 0.5, 0], ["Ge", "1c", 0.5, 0.5, 0.5], ["Ge", "1d", 0, 0, 0.5], ["Ge", "2g", 0, 0.5, 0.8691]], "relaxed_in": "r²SCAN", "starting_structure": "a calculated one from the Alexandria database"}, "ground_state": {"method": "r²SCAN", "program": "our DFT code", "energy_above_hull_meV_per_atom": 38, "magnetic_order": "ferromagnetic", "kind_of_order_is_decided_in_this_method": false}, "notes_on_the_results": {"notes": ["The remaining notes are on the crystal's structure and ground state.", "The magnetic order is undecided, since the lowest states are too close to rank with confidence. DFT often gives a metal weak moments that the real one lacks, so this one's may not be real."]}, "run_times": {"this_property": ["Our DFT code, r²SCAN single point with Bader charges (10 atoms, 576 k-points, spin-polarised): 58 s on 16 vCPUs (AMD EPYC)."]}}